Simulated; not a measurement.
{"formula": "Pt0.5Pd0.5Te2", "space_group": "P-3m1", "property": "random alloy", "of": {"alloy": "Pt1-xPdxTe2", "x": 0.5}, "method": {"name": "r²SCAN+rVV10 on a special quasirandom cell of 60 atoms, at 0 K and without the entropy of mixing", "program": "The DFT code, and icet 4.0 for the arrangement", "known_error": "We have no test on such alloys, and in our tests on eight alloys of two metals, the mixing energy missed the measured or fitted one by 17 meV per atom on average, and by 48 in Cu–Au."}, "notes": ["Neither end member was found to have moments, and the cell was calculated without spin.", "The distances are means over each shared site's 6 nearest atoms.", "The formation energy is relative to fcc Pd (ferromagnetic in r²SCAN+rVV10, unlike the real metal; the moments lower that metal by about 10 meV per Pd atom), fcc Pt and trigonal Te."], "structure": {"cell": {"a": 4.046, "c": 5.244}, "sites": [[{"Pt": 0.5, "Pd": 0.5}, "1a", 0, 0, 0], ["Te", "2d", "1/3", "2/3", 0.2608]], "relaxed_in": "r²SCAN+rVV10", "starting_structure": "one between the relaxed PtTe2 and PdTe2, both begun in the structure of PtTe2, which is a measured one from the Crystallography Open Database"}, "values": {"mixing_energy_meV_per_atom": 1.6, "interaction_parameter_eV_per_shared_site": 0.02, "formation_energy_eV_per_atom": -0.386, "density_g_per_cm3": 9.07, "volume_Å3_per_atom": 24.78, "volume_above_vegards_law_percent": 0.2, "mean_nearest_neighbour_distances_Å": {"Pt–Te": 2.7, "Pd–Te": 2.71}}, "ground_state": {"method": "r²SCAN+rVV10", "program": "dft", "energy_above_hull_meV_per_atom": 2}, "notes_on_the_results": {"notes": ["The mixing energy takes the end members on the cell's own k-points, and would be 1.7 meV per atom with them on their usual meshes. In our tests on small cells of metals, the k-points left errors of up to 4 meV per atom in the mixing energy.", "The structure is the supercell's average, in PtTe2's symmetry, and the atoms lie up to 0.04 Å from its sites. A learned potential took the relaxation's first steps, and DFT finished it.", "Another structure of this formula, one from Alexandria in space group P2/m, is level with the crystal, and has nearly the same volume."]}, "run_times": {"this_property": ["r²SCAN+rVV10 single point, 4 runs (3 atoms): from 4 s (144 k-points, spin-polarised) to 9 s (525 k-points, spin-polarised, light settings) on 4 vCPUs, summing to 23 s.", "r²SCAN+rVV10 single point (3 atoms, 1,600 k-points): 17 s on 16 vCPUs (AMD EPYC).", "r²SCAN+rVV10 relaxation, 2 runs (3 atoms): 8 s (486 k-points, 8 steps) and 58 s (3,757 k-points, 6 steps) on 4 vCPUs.", "r²SCAN+rVV10 single point with band energies (3 atoms, 800 k-points, bands at 359 k-points): 8 s on 4 vCPUs (AMD EPYC 9R45).", "r²SCAN+rVV10 single point with density of states (3 atoms, 2,156 k-points): 14 s on 4 vCPUs (Intel Xeon Platinum 8488C).", "r²SCAN+rVV10+SOC single point with density of states (3 atoms, 2,156 k-points): 9 s on 16 vCPUs (AMD EPYC).", "The learned potential PET-MAD, first guess at the structure, which DFT may not use (3 atoms): 11 s on 4 vCPUs (AMD EPYC).", "r²SCAN+rVV10 single point, 8 runs: from 4 s (3 atoms, 525 k-points, light settings) to 11 s (3 atoms, 525 k-points, spin-polarised, light settings) on 4 vCPUs (Intel Xeon), summing to 62 s.", "r²SCAN+rVV10 single point, 4 runs: from 8 s (6 atoms, 288 k-points, spin-polarised, light settings) to 5.8 min (60 atoms, 80 k-points) on 16 vCPUs (Intel Xeon), summing to 6.5 min.", "r²SCAN+rVV10 relaxation (3 atoms, 486 k-points, 6 steps): 14 s on 4 vCPUs (Intel Xeon).", "r²SCAN+rVV10 relaxation, 2 runs: 9 s (3 atoms, 3,328 k-points, 5 steps) and 7.8 min (60 atoms, 36 k-points, 7 steps) on 16 vCPUs (Intel Xeon).", "r²SCAN+rVV10 single point with band energies (3 atoms, 800 k-points, bands at 359 k-points): 15 s on 4 vCPUs (Intel Xeon).", "The learned potential PET-MAD, relaxations of the shaken end members, with the choice of their supercell, 2 runs: 27 s (60 atoms) and 43 s (75 atoms) on 4 vCPUs (AMD EPYC).", "HSE06 single point with band energies, 2 runs (3 atoms, bands at 8 k-points): 10 s (243 k-points) and 28 s (240 k-points) on 16 vCPUs.", "icet and the learned potential PET-MAD, search for a special quasirandom structure, and its relaxation to start DFT from (60 atoms): 23 s on 4 vCPUs (AMD EPYC).", "Together these used 4.5 vCPU-hours.", "Of these, the runs added for a random alloy's supercell (methods run: r²SCAN+rVV10, a learned potential, HSE06) used 4.4 vCPU-hours.", "A calculation may also rest on runs that weren't added for it.", "Its runs, timed or not, include those on its pure end members."]}}